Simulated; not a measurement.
{"formula": "BaMg2Ga3", "space_group": "Cmcm", "property": "optical response and colour of a metal", "method": {"name": "r²SCAN", "program": "dft", "known_error": "In our tests on 21 metals, its reflectance near 633 nm missed the measured one by 4 percentage points in the median, but by 19 to 28 in copper, TiN and AuAl₂, and in an earlier test by 38 in VN."}, "notes": ["The spectrum is that of independent particles, without local fields or spin–orbit coupling. The free electrons' damping isn't calculated, but taken as 0.1 eV. The transitions between bands are smeared by 0.1 eV, and their lifetimes, which would smooth peaks and dips, are left out.", "A reflectance is a flat surface's at normal incidence, and the colour is that of its mirror reflection in daylight. They and ε are means over polarisations. The film is free-standing and has that mean ε, and the sunlight is AM1.5G. The sphere is far smaller than the wavelength, and a value for a range is a mean over photon energy.", "The lowest plasmon is taken as the first energy at which ε₁ rises through zero with an ε₂ under 2, or under 5 if that zero is sharp. The strongest peak of energy loss can lie far higher. Over 8 eV ε₁ often grazes zero, so the plasmon can be many eV wide, and another zero could have counted. Its energy hasn't been tested against measurement."], "values": {"unscreened_plasma_energy_of_free_electrons_eV": 3.21, "least_unscreened_plasma_energy_over_polarisations_eV": 2.68, "polarisation_of_plasmon_and_onset": "along c", "lowest_plasmon_eV": 11.69, "interband_onset_eV": null, "reflectance_percent": {"450 nm": 63, "550 nm": 61, "633 nm": 59, "650 nm": 59}, "permittivity_at_633_nm": {"ε1": -0.18, "ε2": 27}, "interband_ε2": {"0.5 eV": 26, "0.75 eV": 32, "1 eV": 30, "1.25 eV": 34, "1.5 eV": 31, "2 eV": 27, "3 eV": 12, "5 eV": 4.3}, "plasmonic_quality_−ε1/ε2_at_633_nm": 0.01, "colour_CIELAB": {"L*": 82, "a*": -2, "b*": -2, "C*": 2}, "sunlight_absorbed_by_an_opaque_piece_percent": 40, "daylight_through_a_10_nm_film_percent": 16, "width_of_hyperbolic_range_eV": 0.0, "absorption_of_a_small_sphere_in_water_um2_per_um3": {"400 to 700 nm": 14, "700 to 1350 nm": 4.2}, "mean_interband_ε2_from_800_to_2500_nm": 31}, "structure": {"cell": {"a": 10.095, "b": 8.73, "c": 6.649}, "sites": [["Ba", "4c", 0, 0.1862, 0.25], ["Mg", "8e", 0.2885, 0, 0], ["Ga", "4c", 0, 0.568, 0.25], ["Ga", "8g", 0.1333, 0.8132, 0.25]], "relaxed_in": "r²SCAN", "starting_structure": "a calculated one from the Alexandria database"}, "ground_state": {"method": "r²SCAN", "program": "dft", "energy_above_hull_meV_per_atom": 65, "magnetic_order": "none"}, "notes_on_the_results": {"notes": ["The free electrons' plasma energy is 3.21 eV (2.7 along a, 3.0 along b and 3.8 along c). The plasmon is given for light polarised along c, where the crystal conducts best. That polarisation's ε₁ first rises through zero at 0.91 eV, but with an ε₂ of 29 that is too damped to count as a plasmon. The lowest zero that is sharp, or has little loss, is the plasmon at 11.69 eV.", "For light polarised along c, the ε₂ of the transitions between bands is already over 1 at 0.3 eV, the lowest energy that is looked at, so no onset is given. A clear window, in which it stays under 1 just above the plasmon, is looked for only where the plasmon lies under 5 eV.", "At 633 nm, by axis, ε is 3.1 + 37i along a, −0.70 + 28i along b and −3.0 + 17i along c. Depending on the polarisation, it reflects 62% along a, 59% along b and 55% along c, a contrast of 7 points.", "The absorption of a small sphere of it in water has no strong, clear peak between 0.5 and 5 eV, but rises to 127 μm² per μm³ by 5 eV. The sphere's plasmon needs ε₁ near −3.5 and a small ε₂.", "From 1.18 eV to 2.04 eV, ε₁ is negative for one polarisation and positive for another, and that is the widest of several such stretches. But to count as hyperbolic it has to be larger in size than ε₂ in both, and no such range is 0.05 eV wide. Within that stretch it comes nearest at 1.72 eV, where ε is 9.5 + 37i along a, 0.54 + 29i along b and −5.7 + 22i along c."]}, "run_times": {"this_property": ["r²SCAN single point with independent-particle optics (12 atoms, 200 k-points, 100-point k-mesh for the optics, 163 bands, k·p interpolation between the k-points): 1.7 min on 4 vCPUs (AMD EPYC)."]}}